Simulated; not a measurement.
{"material": "Nb₂Se₃ on GaN(10-10)", "family": "contacts to nitride semiconductors", "design": {"semiconductor": "GaN", "face": "(10-10)", "contact": "Nb2Se3"}, "name": "Nb₂Se₃ on GaN(10-10)", "semiconductor": "GaN", "semiconductor_face": "(10-10)", "contact": "Nb2Se3", "contact_structure": "relaxed from COD 2107255", "contact_space_group": "P2_1/m", "spin": "none, so any magnetic order is left out", "terminating_element": null, "segregated_element": null, "method": "Periodic cells of alternating semiconductor and contact, each with two interfaces and its own orientation of the contact, which takes the strain. The learned potential PET-MAD chose each cell's endings and arrangement. Our DFT code then relaxed all but the semiconductor's middle in r²SCAN (PAW, 480 eV). A barrier joins r²SCAN's Fermi level to the bulk's HSE06 band edges through the electrostatic potential in that middle, with spin–orbit coupling in the valence edge. It and the interface energy are means of the cell's two interfaces. The interface energy is against the bulk semiconductor and the strained contact, whose strain energy is the learned potential's, at the chemical potentials given, which are in the middle of any range that is left free, and against the pure element for any added atoms. That with no reservoir has each cell at the potentials that favour it least, of those that the two crystals allow. A relaxation has settled once its forces are under 0.12 eV/Å and the next step promises under 0.03 eV, or once they are under 0.35 eV/Å and two steps have gained under 0.03 eV.", "check_against_measurements": {"summary": "This method failed its comparison with measurements on such contacts. Against published electron barriers of 13 contacts on GaN and AlN, it was 1.16 eV off (root mean square), though studies of n-type and p-type layers differ by more than that among themselves. Within one study, the difference between two contacts was 1.00 eV off, which is worse than the 0.42 eV of predicting none. AlGaN₂, BN, most compounds and interface energies are unchecked. That comparison came before the search was made to favour stoichiometric faces, and a rerun of most of its cases was still worse than predicting none. The calculated gaps of GaN and AlN are 3.15 and 5.61 eV, against a measured 3.43 (Liu et al., MRS Proceedings) and 6.02 (Physical Review B 82, 075208, 2010). So these values are this method's, and aren't known to be a real contact's.", "properties": {}}, "notes": ["with one cell, the barrier is that of the arrangement found, and another search could give a different one", "every interface is clean and at 0 K; the search lets the outer 3 to 4 Å of each crystal mix, which for a reactive metal can take up most or all of the contact, as that may be only 11 Å thick", "the search is short and can miss the lowest arrangement, and the barriers have no image lowering or band bending", "the k-mesh is shifted to leave out the zone's centre, so states at a band's very edge aren't sampled; a negative barrier means that the Fermi level lies in the band, and its size is rough", "VASP supplied the band edges' small steps from the k-mesh to the true extrema, and the spin–orbit shift", "in choosing the cells, any more or less N than a stoichiometric face has was priced at whichever end of the semiconductor's range of chemical potentials favours it least"], "electron_barrier_eV": 1.11, "hole_barrier_eV": 2.04, "hse06_band_gap_eV": 3.15, "interface_energy_J_per_m2": 2.31, "interface_energy_with_no_reservoir_J_per_m2": 2.51, "values_are": "means over the cells", "cells_without_a_result": 0, "barrier_standard_error_eV": 0.44, "barrier_standard_error_is": "from the difference between a cell's two interfaces", "chemical_potentials_against_the_elements_eV": {"Ga": -0.65, "N": -0.65, "Nb": -1.25, "Se": -0.83}, "cells": [{"contact_face": "(001)", "contact_strains_percent": [-0.2, -3.4], "area_angstrom2": 66.2, "formula": "Ga64N64Nb26Se41", "electron_barrier_eV": 1.11, "hole_barrier_eV": 2.04, "interface_energy_J_per_m2": 2.31, "rough_electron_barriers_at_the_semiconductors_upper_and_lower_faces_from_the_field_in_its_middle_eV": [0.67, 1.55], "k_mesh": [4, 4, 1], "largest_force_eV_per_angstrom": 0.126, "relaxation_settled": true, "thickest_mixed_layer_angstrom": 0.0, "contact_atoms": 67, "contact_atoms_over_3.6_angstrom_from_the_semiconductors": 54, "structure_from_the_learned_potential": {"lattice_angstrom": [[6.377, 0.0, 0.0], [0.0, 10.388, 0.0], [-1.172, 5.314, 44.374]], "species": ["Se", "Se", "Se", "Se", "Se", "Se", "Se", "Nb", "Nb", "Se", "Se", "Se", "Se", "Nb", "N", "Ga", "Ga", "N", "N", "Ga", "N", "Ga", "Ga", "Ga", "N", "N", "Ga", "N", "N", "Ga", "N", "Ga", "Ga", "Ga", "N", "N", "Ga", "N", "N", "N", "N", "N", "Ga", "Ga", "Ga", "Ga", "Ga", "N", "Ga", "N", "Ga", "N", "Ga", "N", "Ga", "N", "Ga", "N", "Ga", "N", "Ga", "N", "Ga", "N", "Ga", "N", "Ga", "N", "Ga", "N", "Ga", "N", "Ga", "N", "Ga", "N", "Ga", "N", "Ga", "N", "Ga", "N", "Ga", "N", "Ga", "N", "Ga", "N", "Ga", "N", "Ga", "N", "Ga", "N", "Ga", "N", "Ga", "N", "Ga", "N", "Ga", "N", "Ga", "N", "Ga", "N", "Ga", "N", "Ga", "N", "Ga", "Ga", "Ga", "Ga", "N", "N", "N", "N", "N", "N", "Ga", "Ga", "Ga", "Ga", "N", "N", "Ga", "Ga", "N", "N", "N", "N", "Ga", "Ga", "Ga", "Ga", "Ga", "N", "N", "N", "N", "Ga", "Nb", "Nb", "Se", "Se", "Se", "Se", "Se", "Se", "Nb", "Nb", "Nb", "Se", "Se", "Se", "Se", "Se", "Se", "Nb", "Nb", "Nb", "Nb", "Nb", "Nb", "Se", "Se", "Se", "Se", "Se", "Se", "Nb", "Nb", "Nb", "Se", "Se", "Se", "Se", "Se", "Se", "Nb", "Nb", "Nb", "Se", "Se", "Se", "Se", "Se", "Se", "Nb", "Nb", "Nb", "Nb", "Nb", "Nb"], "cartesian_positions_angstrom": [[3.546, 0.676, -20.015], [0.545, 5.887, -15.714], [0.825, 9.706, -16.121], [0.782, 2.628, -16.144], [3.973, 4.225, -15.437], [3.945, 0.97, -15.737], [4.17, 8.089, -15.662], [2.758, 6.296, -14.551], [2.438, 9.794, -13.894], [1.131, 7.751, -13.128], [1.304, 0.938, -12.464], [4.617, 10.06, -12.574], [4.351, 6.021, -12.454], [3.26, 8.134, -11.705], [1.776, 8.448, -10.153], [1.593, 10.409, -10.136], [4.749, 10.33, -10.057], [4.777, 3.241, -10.061], [4.693, 8.386, -10.036], [4.75, 5.074, -10.025], [1.597, 3.237, -10.038], [1.588, 5.025, -9.808], [0.037, 7.809, -9.341], [6.357, 2.6, -9.289], [6.36, 5.872, -9.267], [-0.017, 0.606, -9.258], [3.204, 2.611, -9.265], [3.172, 0.648, -9.222], [3.177, 5.844, -9.149], [3.201, 7.77, -8.98], [0.021, 8.414, -7.426], [-0.001, 10.374, -7.376], [6.361, 5.171, -7.341], [3.178, 10.417, -7.345], [6.373, 3.225, -7.362], [3.187, 3.207, -7.334], [3.194, 5.137, -7.287], [3.188, 8.46, -7.238], [4.79, 0.633, -6.454], [1.583, 5.832, -6.44], [1.576, 0.638, -6.45], [4.787, 5.842, -6.435], [4.79, 2.596, -6.447], [1.583, 2.601, -6.449], [4.822, 7.799, -6.427], [1.57, 7.789, -6.414], [4.785, 0.005, -4.601], [4.793, 8.434, -4.596], [4.786, 5.187, -4.587], [4.783, 3.234, -4.596], [1.592, 0.006, -4.6], [1.586, 8.435, -4.59], [1.59, 5.185, -4.589], [1.592, 3.234, -4.595], [3.188, 7.792, -3.682], [3.188, 5.836, -3.682], [3.188, 2.599, -3.682], [3.188, 0.642, -3.682], [6.377, 7.792, -3.682], [6.377, 5.836, -3.682], [6.377, 2.599, -3.682], [6.377, 0.642, -3.682], [6.377, 0.002, -1.841], [6.377, 8.433, -1.841], [6.377, 5.196, -1.841], [6.377, 3.239, -1.841], [3.188, 0.002, -1.841], [3.188, 8.433, -1.841], [3.188, 5.196, -1.841], [3.188, 3.239, -1.841], [4.783, 7.792, -0.92], [4.783, 5.836, -0.92], [4.783, 2.599, -0.92], [4.783, 0.642, -0.92], [1.594, 7.792, -0.92], [1.594, 5.836, -0.92], [1.594, 2.599, -0.92], [1.594, 0.642, -0.92], [1.594, 0.002, 0.92], [1.594, 8.433, 0.92], [1.594, 5.196, 0.92], [1.594, 3.239, 0.92], [4.783, 0.002, 0.92], [4.783, 8.433, 0.92], [4.783, 5.196, 0.92], [4.783, 3.239, 0.92], [6.377, 7.792, 1.841], [6.377, 5.836, 1.841], [6.377, 2.599, 1.841], [6.377, 0.642, 1.841], [3.188, 7.792, 1.841], [3.188, 5.836, 1.841], [3.188, 2.599, 1.841], [3.188, 0.642, 1.841], [3.188, 0.002, 3.682], [3.188, 8.433, 3.682], [3.188, 5.196, 3.682], [3.188, 3.239, 3.682], [6.377, 0.002, 3.682], [6.377, 8.433, 3.682], [6.377, 5.196, 3.682], [6.377, 3.239, 3.682], [1.589, 7.787, 4.576], [1.586, 5.834, 4.611], [1.591, 2.6, 4.589], [1.586, 0.645, 4.599], [4.788, 7.787, 4.572], [4.79, 5.833, 4.611], [4.787, 2.601, 4.594], [4.792, 0.646, 4.601], [1.564, 10.392, 6.416], [4.823, 10.4, 6.42], [4.815, 5.189, 6.436], [1.564, 5.195, 6.439], [4.796, 8.438, 6.43], [1.574, 8.43, 6.439], [1.577, 3.242, 6.461], [4.798, 3.234, 6.474], [3.19, 0.663, 7.241], [3.19, 5.82, 7.293], [3.191, 7.765, 7.255], [3.175, 2.602, 7.326], [6.363, 7.768, 7.33], [0.012, 2.586, 7.389], [0.011, 0.628, 7.435], [6.377, 5.815, 7.451], [3.204, 10.412, 9.006], [3.228, 5.158, 9.09], [3.174, 8.469, 9.116], [3.178, 3.225, 9.251], [6.36, 8.449, 9.261], [6.375, 3.223, 9.322], [0.032, 10.406, 9.344], [6.342, 5.191, 9.376], [1.597, 7.705, 9.847], [4.762, 2.435, 9.966], [4.742, 7.754, 9.995], [1.703, 5.826, 10.091], [4.701, 0.566, 10.097], [4.683, 5.879, 10.111], [1.732, 0.634, 10.118], [1.607, 2.571, 10.238], [3.002, 10.355, 11.784], [3.003, 6.134, 11.859], [4.311, 8.256, 12.546], [1.165, 3.002, 12.655], [0.754, 9.835, 12.846], [0.719, 6.538, 12.926], [4.372, 1.501, 13.082], [4.37, 4.537, 13.074], [2.222, 8.191, 14.161], [2.199, 1.054, 14.188], [2.208, 4.94, 14.219], [6.269, 4.706, 15.669], [6.293, 8.208, 15.677], [6.28, 1.271, 15.659], [3.106, 2.987, 16.052], [3.154, 6.496, 16.116], [3.176, 9.891, 16.084], [5.702, 2.982, 17.473], [5.684, 6.459, 17.456], [5.687, 9.944, 17.48], [1.62, 4.687, 17.578], [1.611, 8.247, 17.601], [1.62, 1.239, 17.59], [4.217, 4.691, 18.993], [4.221, 8.231, 19.022], [4.138, 1.276, 19.014], [1.025, 2.967, 19.397], [1.044, 6.458, 19.319], [0.983, 9.937, 19.428], [5.113, 2.848, 20.954], [5.254, 6.38, 20.909], [5.047, 10.142, 20.977], [2.934, 3.061, 22.257], [2.945, 6.535, 21.684], [2.828, 9.883, 22.13], [0.215, 4.648, 22.18], [-0.149, 8.238, 22.33], [0.067, 1.269, 22.462], [4.349, 4.956, 23.208], [3.962, 7.986, 23.594], [4.142, 1.195, 23.442], [1.341, 4.068, 25.545], [1.776, 8.486, 25.186], [1.79, 1.123, 25.278], [4.814, 2.826, 25.514], [5.224, 6.426, 25.32], [4.968, 9.87, 25.443], [0.848, 2.406, 27.308], [1.141, 6.411, 26.67], [1.004, 9.876, 27.111], [3.52, 4.914, 26.615], [3.624, 8.064, 26.964], [3.477, 0.987, 27.183]]}, "structure_relaxed_in_r2scan": {"lattice_angstrom": [[6.377, 0.0, 0.0], [0.0, 10.388, 0.0], [-1.063, 5.399, 44.322]], "species": ["Se", "Se", "Se", "Se", "Se", "Se", "Se", "Nb", "Nb", "Se", "Se", "Se", "Se", "Nb", "N", "Ga", "Ga", "N", "N", "Ga", "N", "Ga", "Ga", "Ga", "N", "N", "Ga", "N", "N", "Ga", "N", "Ga", "Ga", "Ga", "N", "N", "Ga", "N", "N", "N", "N", "N", "Ga", "Ga", "Ga", "Ga", "Ga", "N", "Ga", "N", "Ga", "N", "Ga", "N", "Ga", "N", "Ga", "N", "Ga", "N", "Ga", "N", "Ga", "N", "Ga", "N", "Ga", "N", "Ga", "N", "Ga", "N", "Ga", "N", "Ga", "N", "Ga", "N", "Ga", "N", "Ga", "N", "Ga", "N", "Ga", "N", "Ga", "N", "Ga", "N", "Ga", "N", "Ga", "N", "Ga", "N", "Ga", "N", "Ga", "N", "Ga", "N", "Ga", "N", "Ga", "N", "Ga", "N", "Ga", "N", "Ga", "Ga", "Ga", "Ga", "N", "N", "N", "N", "N", "N", "Ga", "Ga", "Ga", "Ga", "N", "N", "Ga", "Ga", "N", "N", "N", "N", "Ga", "Ga", "Ga", "Ga", "Ga", "N", "N", "N", "N", "Ga", "Nb", "Nb", "Se", "Se", "Se", "Se", "Se", "Se", "Nb", "Nb", "Nb", "Se", "Se", "Se", "Se", "Se", "Se", "Nb", "Nb", "Nb", "Nb", "Nb", "Nb", "Se", "Se", "Se", "Se", "Se", "Se", "Nb", "Nb", "Nb", "Se", "Se", "Se", "Se", "Se", "Se", "Nb", "Nb", "Nb", "Se", "Se", "Se", "Se", "Se", "Se", "Nb", "Nb", "Nb", "Nb", "Nb", "Nb"], "cartesian_positions_angstrom": [[3.317, 0.598, -20.071], [0.534, 5.811, -15.724], [0.803, 9.678, -16.063], [0.697, 2.534, -16.067], [3.947, 4.097, -15.32], [3.892, 0.866, -15.799], [4.13, 8.095, -15.597], [2.764, 6.215, -14.6], [2.359, 9.872, -13.86], [1.123, 7.778, -13.167], [1.299, 1.055, -12.423], [4.599, 10.076, -12.57], [4.303, 6.038, -12.422], [3.198, 8.174, -11.742], [1.784, 8.476, -10.147], [1.599, 10.441, -10.14], [4.75, 10.331, -10.06], [4.781, 3.262, -10.043], [4.697, 8.41, -10.016], [4.752, 5.095, -10.044], [1.597, 3.259, -10.013], [1.597, 5.049, -9.827], [0.032, 7.824, -9.344], [6.358, 2.614, -9.284], [6.365, 5.886, -9.262], [-0.015, 0.622, -9.247], [3.206, 2.625, -9.264], [3.18, 0.664, -9.21], [3.184, 5.853, -9.139], [3.22, 7.776, -8.991], [0.027, 8.43, -7.422], [0.002, 10.388, -7.38], [6.362, 5.183, -7.356], [3.18, 10.422, -7.348], [6.373, 3.241, -7.348], [3.19, 3.22, -7.32], [3.195, 5.148, -7.296], [3.185, 8.468, -7.235], [4.791, 0.641, -6.447], [1.583, 5.838, -6.436], [1.58, 0.647, -6.442], [4.789, 5.85, -6.43], [4.791, 2.604, -6.447], [1.584, 2.609, -6.451], [4.823, 7.807, -6.437], [1.571, 7.794, -6.419], [4.785, 0.003, -4.607], [4.793, 8.433, -4.593], [4.786, 5.186, -4.594], [4.784, 3.236, -4.586], [1.591, 0.004, -4.605], [1.586, 8.435, -4.583], [1.59, 5.184, -4.597], [1.593, 3.234, -4.587], [3.188, 7.792, -3.682], [3.188, 5.836, -3.682], [3.188, 2.599, -3.682], [3.188, 0.642, -3.682], [6.377, 7.792, -3.682], [6.377, 5.836, -3.682], [6.377, 2.599, -3.682], [6.377, 0.642, -3.682], [6.377, 0.002, -1.841], [6.377, 8.433, -1.841], [6.377, 5.196, -1.841], [6.377, 3.239, -1.841], [3.188, 0.002, -1.841], [3.188, 8.433, -1.841], [3.188, 5.196, -1.841], [3.188, 3.239, -1.841], [4.783, 7.792, -0.92], [4.783, 5.836, -0.92], [4.783, 2.599, -0.92], [4.783, 0.642, -0.92], [1.594, 7.792, -0.92], [1.594, 5.836, -0.92], [1.594, 2.599, -0.92], [1.594, 0.642, -0.92], [1.594, 0.002, 0.92], [1.594, 8.433, 0.92], [1.594, 5.196, 0.92], [1.594, 3.239, 0.92], [4.783, 0.002, 0.92], [4.783, 8.433, 0.92], [4.783, 5.196, 0.92], [4.783, 3.239, 0.92], [6.377, 7.792, 1.841], [6.377, 5.836, 1.841], [6.377, 2.599, 1.841], [6.377, 0.642, 1.841], [3.188, 7.792, 1.841], [3.188, 5.836, 1.841], [3.188, 2.599, 1.841], [3.188, 0.642, 1.841], [3.188, 0.002, 3.682], [3.188, 8.433, 3.682], [3.188, 5.196, 3.682], [3.188, 3.239, 3.682], [6.377, 0.002, 3.682], [6.377, 8.433, 3.682], [6.377, 5.196, 3.682], [6.377, 3.239, 3.682], [1.588, 7.786, 4.585], [1.587, 5.832, 4.602], [1.59, 2.6, 4.6], [1.586, 0.645, 4.588], [4.789, 7.788, 4.588], [4.79, 5.833, 4.604], [4.786, 2.601, 4.606], [4.793, 0.645, 4.593], [1.563, 10.393, 6.416], [4.824, 10.396, 6.424], [4.816, 5.196, 6.446], [1.564, 5.199, 6.445], [4.801, 8.434, 6.431], [1.579, 8.432, 6.427], [1.574, 3.244, 6.458], [4.792, 3.239, 6.467], [3.187, 0.673, 7.22], [3.188, 5.822, 7.283], [3.186, 7.767, 7.281], [3.173, 2.609, 7.341], [6.381, 7.775, 7.366], [0.003, 2.599, 7.407], [0.014, 0.641, 7.412], [6.381, 5.824, 7.434], [3.214, 10.415, 8.991], [3.216, 5.173, 9.105], [3.189, 8.48, 9.089], [3.164, 3.227, 9.244], [6.382, 8.45, 9.24], [6.362, 3.232, 9.31], [0.02, 10.398, 9.324], [6.364, 5.218, 9.382], [1.619, 7.818, 10.05], [4.746, 2.451, 10.021], [4.75, 7.763, 9.977], [1.703, 5.864, 10.087], [4.705, 0.577, 10.049], [4.693, 5.895, 10.066], [1.726, 0.613, 10.105], [1.592, 2.558, 10.231], [2.943, 10.262, 11.771], [2.95, 6.214, 11.848], [4.353, 8.264, 12.537], [1.055, 3.014, 12.615], [0.663, 9.909, 12.856], [0.649, 6.481, 12.924], [4.283, 1.512, 12.951], [4.3, 4.555, 12.999], [2.161, 8.209, 14.029], [2.109, 1.144, 14.134], [2.14, 4.887, 14.178], [6.214, 4.723, 15.636], [6.228, 8.21, 15.602], [6.202, 1.303, 15.602], [3.067, 3.007, 16.015], [3.107, 6.518, 16.015], [3.116, 9.895, 15.984], [5.666, 3.003, 17.43], [5.641, 6.494, 17.422], [5.66, 9.931, 17.41], [1.618, 4.732, 17.514], [1.587, 8.232, 17.507], [1.602, 1.254, 17.485], [4.204, 4.718, 18.909], [4.197, 8.247, 18.936], [4.095, 1.274, 18.876], [1.045, 2.975, 19.315], [1.037, 6.491, 19.277], [1.016, 9.945, 19.328], [5.125, 2.727, 20.782], [5.285, 6.579, 20.871], [5.107, 10.2, 20.794], [2.982, 3.108, 22.131], [2.96, 6.544, 21.622], [2.918, 9.907, 22.052], [0.12, 4.684, 22.042], [-0.083, 8.308, 22.332], [0.102, 1.281, 22.35], [4.326, 5.044, 23.198], [4.019, 7.989, 23.524], [4.199, 1.256, 23.322], [1.279, 4.024, 25.396], [1.82, 8.522, 25.081], [1.777, 1.116, 25.342], [4.802, 2.795, 25.493], [5.181, 6.442, 25.323], [4.972, 9.9, 25.426], [0.915, 2.49, 27.325], [1.154, 6.389, 26.585], [1.069, 9.688, 27.108], [3.436, 4.84, 26.488], [3.597, 8.168, 26.946], [3.476, 1.04, 27.223]]}}], "notes_on_the_results": {"notes": ["the search could add or remove atoms at the chemical potentials given, as if from a reservoir, and the interface energy includes what that gained; had the two crystals been their only source, with pure elements left over, the same cells would give 2.51 J/m², or less if those elements reacted in turn"]}, "run_times": ["structure search with the learned potential PET-MAD (195 atoms): 1,043 s on 16 vCPUs (AMD EPYC).", "r²SCAN relaxation in our DFT code (195 atoms): 572 s on 16 vCPUs (AMD EPYC).", "r²SCAN single point in our DFT code (195 atoms): 722 s on 60 vCPUs (Intel Xeon)."]}